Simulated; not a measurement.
{"formula": "CsCoCrF6", "space_group": "C2/m", "property": "orbital make-up of the electronic states", "method": {"name": "r²SCAN+U (U = 2.3 eV on Co and 1 eV on Cr), with Löwdin's projections of the states", "program": "our DFT code", "known_error": "In our tests on eleven compounds of Cr to Ni, VASP's U, which acts on other orbitals than our DFT code's, gave the d states 1 to 9 points more of the valence edge, in one made the lowest empty state another band's, and moved the d states' centre up by up to 0.4 eV and the anion's p down by up to 0.6 in the five where those were compared, while another choice of orbitals often changes a share by 10 to 60% of itself."}, "notes": ["Our DFT code projects the states on free atoms' orbitals, made orthogonal by Löwdin's method, and our own script averages over energy, so counts and shares are approximate.", "A shell's centre is the mean energy of the middle 80% of its filled states, over all its element's atoms, and its marks are the means around their 10% and 90% points. Its count includes its share of the bonds, so a formally empty shell has one too.", "What a shell has below the lowest energy that is counted, as in the 2s bands of N, O and F, is left out, so its count can be short.", "Energies are from the valence-band top, and states are counted down to −12 eV, or −17 for Cs 5p. A shell may have gaps between its marks, so its centre is a mean and needn't be a level. Weight in a distant band can pull a mark far out, and the centre too.", "The U lowers the filled states of the shell that it acts on and raises the empty ones, so these figures depend on its size.", "The shares of the highest filled and the lowest empty state are means over any states that are degenerate with them. Those within 0.3 eV can differ, since a flatter band nearby can outweigh that state.", "The rest of the states lies in shells that aren't named, such as most elements' outer s, or in no orbital, as between the atoms. Most metals' empty p shells aren't projected on, so their neighbours' counts and shares take in part of that weight.", "The empty d shell of Cs isn't projected on, so the other atoms' shares take in part of that weight.", "These states are calculated without spin–orbit coupling, which would split Cs 5p.", "The remaining notes are on the crystal's structure and ground state.", "In our tests on five chlorides and bromides, the gap in r²SCAN with a U was up to 1.5 eV too narrow. We have tested no fluoride, whose gap may be several eV too narrow.", "r²SCAN+U can choose the wrong magnetic order, or give one to a crystal that really has none.", "With a U, an order of the d orbitals can distort a crystal far more than it really does."], "caution": "The crystal's structure or ground state is in some doubt; see the notes after the results.", "structure": {"cell": {"a": 12.723, "b": 7.327, "c": 7.307, "beta": 124.87}, "sites": [["Cs", "4i", 0.3793, 0, 0.6327], ["Co", "4e", 0.25, 0.25, 0], ["Cr", "2a", 0, 0, 0], ["Cr", "2c", 0, 0, 0.5], ["F", "4i", 0.0598, 0, 0.3095], ["F", "4i", 0.3262, 0, 0.0708], ["F", "8j", 0.1223, 0.1858, 0.0756], ["F", "8j", 0.1223, 0.1859, 0.6688]], "relaxed_in": "r²SCAN+U (U = 2.3 eV on Co and 1 eV on Cr)", "starting_structure": "a calculated one from the Materials Project"}, "values": {"filled_shells": {"Cs 5p": {"electrons_per_atom": 6.0, "centre_eV": -7.05, "lower_mark_eV": -7.2, "upper_mark_eV": -6.1}, "Co 3d": {"electrons_per_atom": 7.1, "centre_eV": -2.15, "lower_mark_eV": -5.5, "upper_mark_eV": -0.1}, "Cr 3d": {"electrons_per_atom": 3.8, "centre_eV": -2.81, "lower_mark_eV": -6.1, "upper_mark_eV": -0.8}, "F 2p": {"electrons_per_atom": 5.7, "centre_eV": -4.35, "lower_mark_eV": -6.1, "upper_mark_eV": -2.5}}, "shares_within_0.3_eV_of_the_valence_band_top_percent": {"Co 3d": 84, "F 2p": 12, "Cr 3d": 3, "the rest": 1}, "shares_within_0.3_eV_of_the_conduction_band_bottom_percent": {"Cr 3d": 78, "F 2p": 11, "Co 3d": 1, "the rest": 10}, "shares_of_the_highest_filled_state_percent": {"Co 3d": 75, "F 2p": 16, "Cr 3d": 8, "the rest": 1}, "shares_of_the_lowest_empty_state_percent": {"Cr 3d": 79, "F 2p": 10, "Co 3d": 1, "the rest": 10}}, "ground_state": {"method": "r²SCAN+U", "program": "our DFT code", "energy_above_hull_meV_per_atom": 0, "magnetic_order": "ferrimagnetic"}, "notes_on_the_results": {"notes": ["The highest energy at which Cs 5p holds most of the states is −6.88 eV, with no empty range between that and the next filled states.", "The remaining notes are on the crystal's structure and ground state.", "The crystal's relaxation began in space group Imma with 18 atoms in the primitive cell, and didn't keep that symmetry.", "In rougher runs, whose k-points may differ, another magnetic order lies only 2.2 meV per Co or Cr atom above the one that is given, and has a gap in r²SCAN+U that is about 0.4 eV wider.", "The electrons with a U may settle in several states, and this is the lowest that a search found in this cell."]}, "run_times": {"this_property": ["Our DFT code, r²SCAN+U single point with density of states (18 atoms, 5×5×5 k-mesh, 1,210-point k-mesh for the density of states, spin-polarised): 97 s on 16 vCPUs (Intel Xeon)."]}}